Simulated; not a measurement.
{"formula": "Mg4TiTa3N8", "space_group": "R-3m", "property": "orbital make-up of the electronic states", "method": {"name": "r²SCAN, with Löwdin's projections of the states", "program": "our DFT code", "known_error": "In our tests on 61 crystals, our DFT code and VASP agreed within 0.05 eV on a centre and 1 point on a share nine times in ten, but another choice of orbitals often changes a share by 10 to 60% of itself, and typically moves a centre by 0.1 eV, or by 0.3 for an early metal's d and 0.7 for a metal's p."}, "notes": ["Our DFT code projects the states on free atoms' orbitals, made orthogonal by Löwdin's method, and our own script averages over energy, so counts and shares are approximate.", "A shell's centre is the mean energy of the middle 80% of its filled states, over all its element's atoms, and its marks are the means around their 10% and 90% points. Its count includes its share of the bonds, so a formally empty shell has one too.", "What a shell has below the lowest energy that is counted, as in the 2s bands of N, O and F, is left out, so its count can be short.", "Energies are from the Fermi level, and states are counted down to −12 eV. A shell may have gaps between its marks, so its centre is a mean and needn't be a level. Weight in a distant band can pull a mark far out, and the centre too.", "Densities of states are of both spins, and are converged to about 5%, except beside narrow peaks and in dips. Those at the Fermi level are averaged over about 0.1 eV, so beside a steep edge they take in its tail.", "The rest of the states lies in shells that aren't named, such as most elements' outer s, or in no orbital, as between the atoms. Most metals' empty p shells aren't projected on, so their neighbours' counts and shares take in part of that weight.", "These states are calculated without spin–orbit coupling, which would split Ta 5d."], "values": {"filled_shells": {"Ti 3d": {"electrons_per_atom": 2.4, "centre_eV": -4.16, "lower_mark_eV": -6.9, "upper_mark_eV": -0.3}, "Ta 5d": {"electrons_per_atom": 3.0, "centre_eV": -5.2, "lower_mark_eV": -7.6, "upper_mark_eV": -0.6}, "N 2p": {"electrons_per_atom": 4.5, "centre_eV": -4.97, "lower_mark_eV": -7.2, "upper_mark_eV": -3.0}}, "states_at_the_fermi_level_per_eV_per_atom": 0.25, "mean_states_per_eV_per_atom_in_ranges_from_the_fermi_level": {"−1.5 to 0 eV": 0.13, "−0.3 to 0 eV": 0.24, "0 to 0.3 eV": 0.29, "0 to 1.5 eV": 0.35}, "shares_at_the_fermi_level_percent": {"Ta 5d": 47, "N 2p": 24, "Ti 3d": 23, "the rest": 6}, "states_at_the_fermi_level_per_eV_per_atom_of_its_element": {"Ti 3d": 0.94, "Ta 5d": 0.64, "N 2p": 0.12}}, "structure": {"cell": {"a": 6.082, "c": 15.349}, "sites": [["Mg", "3a", 0, 0, 0], ["Mg", "9e", 0.5, 0, 0], ["Ti", "3b", 0, 0, 0.5], ["Ta", "9d", 0.5, 0, 0.5], ["N", "6c", 0, 0, 0.2479], ["N", "18h", 0.1666, 0.8334, 0.0871]], "relaxed_in": "r²SCAN", "starting_structure": "a calculated one from the Alexandria database"}, "ground_state": {"method": "r²SCAN", "program": "our DFT code", "energy_above_hull_meV_per_atom": 62, "magnetic_order": "none"}, "notes_on_the_results": {"notes": ["Within 1.5 eV of the Fermi level the density of states, per eV and atom and averaged over about 0.1 eV, is highest (0.50) at +0.50 eV. Unaveraged, it is under 0.002, as in a gap or a very light band, from about −2.08 to −1.48 eV."]}, "run_times": {"this_property": ["Our DFT code, r²SCAN single point with density of states (16 atoms, 7×7×7 k-mesh, 13×13×13 k-mesh for the density of states): 20 s on 16 vCPUs (AMD EPYC)."]}}